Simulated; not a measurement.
{"formula": "BaFe(CO3)2", "space_group": "P-1", "property": "dielectric response", "method": {"name": "r²SCAN+U (U = 2.5 eV on Fe) finite displacements for the vibrations and the Born charges, by forces and Berry phases, and HSE06 perturbation theory for the electronic permittivity, at 0 K, in its magnetic order", "program": "dft", "known_error": "In our tests of this method on magnetic insulators in which HSE06 gave a value, most of them with a U, the electronic permittivity was typically 5% from the measured one (12 crystals, whose mean errors reached 10%), and the static one typically 7% (15, many measured at room temperature, whose mean errors reached 21%)."}, "notes": ["Perturbation theory here doesn't take r²SCAN with spin, so the electronic permittivity is HSE06's, on the same structure.", "The indices and the reflectance, at normal incidence, hold well below the gap and above the vibrations, and the polarisability is by Clausius and Mossotti's relation. A single permittivity is a mean over directions, and the single index and the reflectance follow from the mean electronic permittivity. The principal indices are listed lowest first, and the birefringence is their spread.", "Tensors have x along a and y in the plane of a and b, and a Born tensor is that of the atom at its site's listed position, with a row for each direction of the field. An element's sites are numbered in the structure's order.", "The listed frequencies are harmonic, at Γ and transverse, with each degenerate set given once, and a negative one is imaginary. Stability away from Γ wasn't calculated.", "The remaining notes are on the crystal's structure and ground state.", "The crystal's structure is within 0.1 Å of space group R-3.", "In our tests on oxides, the gap in r²SCAN with a U missed measured ones by 0.5 eV on average, and was about as often too wide as too narrow.", "r²SCAN+U can choose the wrong magnetic order, or give one to a crystal that really has none.", "With a U, an order of the d orbitals can distort a crystal far more than it really does."], "structure": {"cell": {"a": 5.059, "b": 5.082, "c": 6.343, "alpha": 67.06, "beta": 66.76, "gamma": 60.27}, "sites": [["Ba", "1a", 0, 0, 0], ["Fe", "1h", 0.5, 0.5, 0.5], ["C", "2i", 0.2423, 0.244, 0.2795], ["O", "2i", 0.0418, 0.5645, 0.7279], ["O", "2i", 0.3447, 0.961, 0.2707], ["O", "2i", 0.4347, 0.3444, 0.2753]], "relaxed_in": "r²SCAN+U (U = 2.5 eV on Fe)", "starting_structure": "a calculated one from the Open Quantum Materials Database"}, "values": {"static_permittivity": null, "electronic_permittivity": 2.87, "ionic_permittivity": null, "refractive_index": 1.69, "principal_refractive_indices": [1.562, 1.753, 1.756], "birefringence": 0.195, "reflectance_below_the_gap": 0.066, "electronic_polarisability_Å3_per_formula_unit": 11.6, "static_permittivity_tensor": null, "electronic_permittivity_tensor": [[3.07, 0, 0.02], [0, 3.08, 0.02], [0.02, 0.02, 2.44]], "born_charges_e": [{"site": "Ba", "mean": 2.69, "tensor": [[2.72, -0.07, 0], [0.08, 2.73, 0.01], [-0.02, 0, 2.64]]}, {"site": "Fe", "mean": 2.51, "tensor": [[2.68, 0.19, 0.18], [-0.03, 2.6, 0.14], [0.09, 0.11, 2.26]]}, {"site": "C", "mean": 2.3, "tensor": [[3.33, -0.06, 0.04], [0, 3.38, 0.03], [0.08, 0.05, 0.19]]}, {"site": "O1", "mean": -1.62, "tensor": [[-2.09, 0.71, 0.12], [0.7, -1.91, 0.06], [0.14, 0.03, -0.85]]}, {"site": "O2", "mean": -1.62, "tensor": [[-1.35, -0.24, -0.16], [-0.26, -2.66, 0.05], [-0.15, 0.08, -0.85]]}, {"site": "O3", "mean": -1.66, "tensor": [[-2.59, -0.48, -0.09], [-0.48, -1.47, -0.22], [-0.11, -0.21, -0.93]]}], "infrared_active_frequencies_cm-1": [-39, 95, 101, 164, 176, 179, 252, 266, 296, 690, 695, 856, 1107, 1402, 1436], "permittivity_that_each_adds": null, "other_optical_frequencies_cm-1": [86, 108, 118, 229, 251, 304, 688, 693, 862, 1110, 1395, 1434], "highest_polar_longitudinal_frequency_cm-1": 1577}, "ground_state": {"method": "r²SCAN+U", "program": "dft", "energy_above_hull_meV_per_atom": 20, "magnetic_order": "antiferromagnetic"}, "notes_on_the_results": {"notes": ["The static permittivity is too unsure to count as a result. A vibration at Γ is imaginary, at 39i cm⁻¹, so in r²SCAN+U the crystal would distort, unless zero-point motion or heat holds it. The ions' response holds only at a minimum. Moving the atoms along the vibration at 39i cm⁻¹ would lower the space group to P1. From the electrons and the real vibrations alone, the static permittivity would be principal values of 4.25, 10.2 and 10.4, with a mean of 8.30. That leaves out a polar vibration that came out imaginary or at zero, so a real crystal's value may be far higher for a field along that vibration's dipole.", "The lowest optical vibration's kinetic energy is 71% O and 25% Ba, and the highest one's 73% C and 27% O.", "By site, the lowest vibration's kinetic energy is 27% O2, 25% Ba, 23% O3 and 21% O1.", "The structure's symmetry forbids piezoelectricity.", "For comparison, the crystal was relaxed again and calculated wholly in PBEsol, with a U of 3.5 eV on Fe. Its volume there is 1.0% smaller. Its gap on the k-mesh is then 2.99 eV. That gives a mean electronic permittivity of 3.19 and no firm static one, with the lowest vibration at 48i cm⁻¹. That relaxation, and any run in PBEsol with phonons or Berry phases, count in this record's times, but not in its values.", "The remaining notes are on the crystal's structure and ground state.", "The crystal's relaxation began in space group R-3m with 10 atoms in the primitive cell, and didn't keep that symmetry."]}, "run_times": {"this_property": ["r²SCAN+U finite-difference Γ-point phonons with their ground state (20 atoms, 48 k-points, spin-polarised): 13 min on 16 vCPUs (Intel Xeon).", "r²SCAN+U single point with Berry-phase polarisation, 31 runs (20 atoms, 60 k-points, spin-polarised): 12 to 76 s each on 16 vCPUs, summing to 23 min.", "HSE06 single point (20 atoms, 18 k-points, spin-polarised): 6.6 min on 16 vCPUs (Intel Xeon).", "HSE06 DFPT permittivity and Born charges with their ground state (20 atoms, 18 k-points, further k-points of its own for the field's response, spin-polarised): 3.1 min on 32 vCPUs (Intel Xeon).", "PBEsol+U single point, 4 runs (20 atoms, spin-polarised): from 9 s (24 k-points, light settings) to 21 s (48 k-points) on 4 vCPUs (AMD EPYC), summing to 60 s.", "PBEsol+U single point (20 atoms, 160 k-points, spin-polarised): 25 s on 16 vCPUs (AMD EPYC).", "PBEsol+U search for the lowest filling of the orbitals, 2 runs (20 atoms, 18 k-points, spin-polarised, light settings): 14 to 26 s each on 4 vCPUs (AMD EPYC).", "PBEsol+U relaxation (20 atoms, 48 k-points, spin-polarised, 9 steps): 32 s on 16 vCPUs (AMD EPYC).", "PBEsol+U single point with band energies, 2 runs (20 atoms, 160 k-points, spin-polarised): 26 s (bands at 145 k-points) and 26 s (bands at 59 k-points) on 16 vCPUs (AMD EPYC).", "PBEsol+U DFPT Γ-point phonons, permittivity and Born charges with their ground state (20 atoms, 48 k-points, spin-polarised): 16 min on 16 vCPUs (AMD EPYC).", "Together these used 18 vCPU-hours."]}}